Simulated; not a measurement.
{"formula": "Sn(IO3)4", "space_group": "P-1", "property": "point defect", "of": {"defect": "interstitial Li"}, "method": {"name": "r²SCAN+rVV10 supercell at one k-point, searched from several starting structures in PBEsol, corrected for its size, and set against HSE06's band edges", "program": "VASP 6.6.1, with our DFT code for the band edges and the permittivity, and pydefect 0.10.1 for the correction"}, "notes": ["Charges from +1 to −1 were calculated, in a supercell of 68 atoms whose images lie 10.3 Å apart. There, at one mean-value k-point, away from Γ, VASP relaxed seven defect structures with PBEsol, and then, with r²SCAN+rVV10, the best at each charge that the defect held. A relaxation stops, often at its first step in the second functional, once it is predicted to gain under 4 meV more in the first or 8 meV in the second, and that gain is counted. One that runs out of steps may have up to 50 meV left. The size correction (after Kumagai and Oba) uses a static permittivity of 8.3 to 13.5 by axis.", "By these energies the crystal can't form from I₂ and O₂ at 1000 K and 1 bar (−1.06 eV for I and −1.10 eV for O), so, of the growths that its competing phases allow, the one that needs the least of those gases is taken, whether or not it is the best. These energies put the crystal 4 meV per atom above its competing phases of other formulas, which is within the functional's error, so it is taken as level with them, which narrows the chemical potentials' range or fixes them. From its element at 0 K, whatever else that would form, it costs 4.25 eV less.", "Only its likeliest places were calculated, so a lower one may have been missed. Only the nearest neighbours are listed, so longer bonds may be left out. HSE06 often makes so wide a gap too narrow, by a few tenths of an eV or, in the widest, by over 2 eV, so levels may lie further from one edge or both than is given, and one just inside the true gap may be missed. The edges' error also passes into the formation energies of charged states, and of those with a shallow or localised carrier.", "The remaining notes are on the crystal's structure and ground state.", "The gap in r²SCAN+rVV10 is typically 20 to 30% too narrow, by our tests."], "caution": "Some of these results are doubtful; see the notes after them.", "values": {"host_band_gap_eV": 4.21, "stable_charges": [1, 0], "further_charges_may_be_stable": true, "transition_levels": [{"charges": "+1/0", "above_valence_band_eV": 3.04, "below_conduction_band_eV": 1.17, "kind": "electron localised at the defect"}], "formation_energy_with_fermi_level_at_valence_band_top_eV": {"+1": -1.72, "0": 1.31}, "formation_energy_with_fermi_level_in_mid_gap_eV": 0.38, "growth_for_these_energies": {"chemical_potentials_from_elements_at_0_K_eV": {"Li": -4.25}, "in_equilibrium_with": ["solid I₂O₅ from the Materials Project", "solid LiIO₃ from the Materials Project"]}, "unpaired_electrons": {"+1": 0, "0": 1}, "capture_of_a_carrier": {"charge_before": 0, "captures": "hole", "zero_phonon_line_eV": 3.04, "relaxation_energy_eV": 1.44, "mean_phonon_energy_meV": 52, "huang_rhys_factor": 27.6, "classical_barrier_to_nonradiative_capture_eV": 0.44, "emission_peak_if_radiative_eV": 1.6, "emission_width_at_300_K_eV": 0.74}}, "structure": {"cell": {"a": 5.054, "b": 6.196, "c": 8.338, "alpha": 88.43, "beta": 88.81, "gamma": 89.26}, "sites": [["Sn", "1a", 0, 0, 0], ["I", "2i", 0.0142, 0.2946, 0.6544], ["I", "2i", 0.4969, 0.2293, 0.2598], ["O", "2i", 0.1435, 0.2515, 0.8605], ["O", "2i", 0.1585, 0.563, 0.6209], ["O", "2i", 0.2143, 0.0563, 0.2], ["O", "2i", 0.2672, 0.1377, 0.5533], ["O", "2i", 0.3057, 0.7996, 0.9261], ["O", "2i", 0.3479, 0.4818, 0.2094]], "relaxed_in": "r²SCAN+rVV10", "starting_structure": "a measured one from the Crystallography Open Database"}, "ground_state": {"method": "r²SCAN+rVV10", "program": "our DFT code", "energy_above_hull_meV_per_atom": 4, "magnetic_order": "none"}, "notes_on_the_results": {"notes": ["Aligned by the mean electrostatic potential, HSE06's valence-band top lies 0.60 eV below r²SCAN+rVV10's, and its conduction-band bottom 0.29 eV above r²SCAN+rVV10's, whose gap is 3.32 eV with the supercell's settings. These values leave out spin–orbit coupling, which narrows the ground state's gap by 0.04 eV. Unless it is said below, a deep level stays put while those edges move, so its depth changes by that edge's shift.", "At the level (+1/0) the electron is localised in an antibonding orbital around one I (one with 4 O neighbours). Its energy is taken from the orbital that it fills, in the distorted cell with that orbital empty, since r²SCAN would spread it out, and moves with the conduction-band bottom from r²SCAN to HSE06.", "At a charge of +1, it has 5 O at 1.91 to 2.31 Å. At a charge of −1, it has 2 O at 1.91 to 1.98 Å, and one O atom has moved 1.3 Å off its site. At a charge of 0 the defect has the localised electron. 44% of its orbital is on one I, with 41% in all on three O nearby. The I's 4 bonds to O, of 1.79 to 2.43 Å, lengthen by between 0.02 and 0.29 Å. Farther out, one O at 2.61 Å moves most, by 0.45 Å.", "At a charge of 0 the defect can capture a hole from the valence-band top, which frees 3.04 eV. The atoms then move, by 4.8 amu^½ Å in mass-weighted distance, and give 1.44 eV to phonons, so the emission peaks at 1.60 eV. Of that relaxation, 0.27 eV is the correction for the cell's size, mostly for the ions' polarisation beyond it. The motion and its forces are only those within the cell. By the forces that set off that motion, the phonons' mean energy is 52 meV, and so the Huang–Rhys factor is 28. That makes the band 0.64 eV wide at half its height in the cold, and 0.74 eV at 300 K. The two states' parabolas cross 0.44 eV up, which is the classical barrier to capture without light. Any error in HSE06's gap passes into these energies. Stiff modes rule the phonons' mean energy, so the Huang–Rhys factor is a lower bound. The hole is taken from its band's edge, though by this method it first traps itself in this crystal, by 0.45 eV, which would lower the zero-phonon line by as much. In our tests in GaN, this method's emission peaks were 0.15 to 0.9 eV too low.", "At a charge of −1 the defect has more electrons than its kind usually holds. The extra electrons may be trapped on the host's atoms beside it, and no run shows whether they would be lower if trapped far away.", "A charge more negative than 0 would be unusual for this defect, and isn't counted. By this method an electron also traps itself in the perfect crystal, by 0.72 eV, so no more than the rest of its depth binds it to the defect. Whether a charge more negative than 0 is stable isn't known, since that turns on an energy that this method can't give.", "These numbers aren't settled, and are only for information. With the Fermi level at the valence-band top, the formation energy came out at 5.02 eV at a charge of −1. Counted from the valence-band top, the runs put the level (0/−1) at 3.71 eV.", "With the Fermi level less than 1.72 eV above the valence-band top its energy is below zero, so it would form until it had pushed the Fermi level back."], "on_the_method": {"known_error": "This sort of defect wasn't checked systematically, but donors' levels deeper than 0.1 eV were 0.4 eV from measured ones on average, and anion vacancies' 0.6 eV; formation energies were 0.5 eV off for Schottky and Frenkel pairs, nearly all in halides, and a like calculation of neutral oxygen vacancies was 0.8 eV off."}}, "run_times": {"this_property": ["Our DFT code, r²SCAN single point (17 atoms, 36 k-points): 15 s on 4 vCPUs (AMD EPYC).", "Our DFT code, r²SCAN single point (17 atoms, 144 k-points): 12 s on 16 vCPUs (AMD EPYC).", "Our DFT code, r²SCAN single point with band energies, 3 runs (17 atoms, 36 k-points): from 8 s (bands at 30 k-points) to 17 s (bands at 131 k-points) on 16 vCPUs (AMD EPYC), summing to 35 s.", "Our DFT code, HSE06 single point with band energies (17 atoms, 24 k-points, bands at 5 k-points): 77 s on 16 vCPUs (AMD EPYC).", "Our DFT code, r²SCAN single point with band energies (17 atoms, 72 k-points, bands at 4 k-points): 8 s on 16 vCPUs (AMD EPYC).", "Our DFT code, r²SCAN DFPT Γ-point phonons, permittivity and Born charges with their ground state (17 atoms, 36 k-points, further k-points of its own for the field's response): 36 s on 16 vCPUs (AMD EPYC).", "pydefect, finite-size charge corrections, 14 runs: 2 to 3 s each on 4 vCPUs, summing to 32 s.", "Its runs, timed or not, include those on the perfect crystal, and any on an element, but not those behind its hull of competing phases."]}}